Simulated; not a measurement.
{"formula": "Pd8Ga2Te", "space_group": "C2/m", "property": "relaxed structure and formation energy", "method": {"name": "r²SCAN", "program": "dft", "known_error": "On alloys and other crystals with few anions or none in our tests, it missed measured formation enthalpies by 0.05 eV per atom and volumes by 1.5% on average. Its competing phases and elements may have used any of our builds. Put on one zero, their energies agreed within 0.13 meV per atom in nine of ten, but about one magnetic run in fifty ended in another state."}, "notes": ["A learned potential took the relaxation's first steps, and DFT finished it. No distortion of lower symmetry was looked for, except any that an order of spins or orbitals brings, so the crystal may be unstable against one.", "The values with spin–orbit coupling rest on a further run, with no atom moved. All the others leave it out.", "The hull is built from a list of measured and predicted phases of these elements, in the same method. Most of those were relaxed by a learned potential and then loosely by DFT, which in a few left the potential's cell as it was.", "In our tests the cohesive energies of 22 transition metals missed by 0.4 eV per atom on average, and a compound carries its elements' errors in proportion.", "The states at the Fermi level are averaged over about 0.1 eV.", "A label such as Pd1 counts that element's sites, in the structure's order.", "Our list of phases has no other structure of this formula, so none was compared."], "values": {"formation_energy_eV_per_atom": -0.448, "energy_above_hull_meV_per_atom": 16, "cohesive_energy_eV_per_atom": 4.15, "band_gap_eV": 0.0, "states_at_fermi_level_per_eV_per_atom": 0.43, "unenhanced_sommerfeld_coefficient_mJ_per_K2_per_mol_of_atoms": 1.02, "density_g_per_cm3": 10.69, "volume_Å3_per_atom": 15.8, "magnetic_order": "none", "formation_energy_with_spin_orbit_eV_per_atom": -0.441, "band_gap_with_spin_orbit_eV": 0.0, "states_at_fermi_level_with_spin_orbit_per_eV_per_atom": 0.44, "dimensions_of_bonding": 3, "is_polar": false, "nearest_neighbours_Å": {"Pd–Ga": 2.46, "Pd–Te": 2.66}, "neighbours": {"Pd1": "2 Ga at 2.58 Å, 1 Te at 2.76 Å and 9 Pd at 2.79 to 3.01 Å", "Pd2": "3 Ga (1 at 2.48 and 2 at 2.65 Å), 1 Te at 2.66 Å and 8 Pd at 2.79 to 2.98 Å", "Pd3": "3 Ga (1 at 2.46 and 2 at 2.61 Å) and 9 Pd at 2.81 to 3.28 Å", "Pd4": "1 Ga at 2.51 Å, 2 Te at 2.68 Å and 8 Pd at 2.79 to 3.26 Å", "Ga": "9 Pd at 2.46 to 2.65 Å", "Te": "8 Pd (2 at 2.66, 4 at 2.68 and 2 at 2.76 Å) [distorted TePd₈ cube]"}, "shortest_distances_of_other_pairs_Å": {"Ga–Ga": 3.88}, "lowest_mixture_of_other_formulas": [{"formula": "Pd13Ga5", "space_group": "C2/m", "share_of_atoms": 0.654, "formation_energy_eV_per_atom": -0.558, "structure_is_from": "the Materials Project"}, {"formula": "Pd5Te", "space_group": "C2/m", "share_of_atoms": 0.203, "formation_energy_eV_per_atom": -0.208, "structure_is_by_analogy": true}, {"formula": "Pd3Te2", "space_group": "R32", "share_of_atoms": 0.143, "formation_energy_eV_per_atom": -0.398, "structure_is_from": "OQMD"}], "energy_above_that_mixture_meV_per_atom": 16}, "structure": {"cell": {"a": 14.762, "b": 4.05, "c": 6.15, "beta": 109.06}, "sites": [["Pd", "4i", 0.0961, 0, 0.4674], ["Pd", "4i", 0.1718, 0, 0.9466], ["Pd", "4i", 0.306, 0, 0.7108], ["Pd", "4i", 0.4687, 0, 0.252], ["Ga", "4i", 0.3087, 0, 0.3122], ["Te", "2a", 0, 0, 0]], "relaxed_in": "r²SCAN", "before_relaxation": {"source": "a calculated one from the Alexandria database", "space_group": "C2/m", "cell": {"a": 14.65, "b": 4.108, "c": 6.234, "beta": 109.08}, "sites": [["Pd", "4i", 0.0969, 0, 0.4662], ["Pd", "4i", 0.1724, 0, 0.9429], ["Pd", "4i", 0.3128, 0, 0.7243], ["Pd", "4i", 0.4687, 0, 0.2525], ["Ga", "4i", 0.3058, 0, 0.3182], ["Te", "2a", 0, 0, 0]]}}, "notes_on_the_results": {"notes": ["The formation energy is relative to fcc Pd (ferromagnetic in r²SCAN, unlike the real metal; the moments lower that metal by about 10 meV per Pd atom), α-Ga and trigonal Te.", "No lower state came from starting with parallel spins."]}, "run_times": {"relaxation_and_ground_state": ["The learned potential PET-MAD, first guess at the structure, which DFT may not use (11 atoms): 12 s on 4 vCPUs (AMD EPYC).", "r²SCAN single point, 5 runs (11 atoms): from 12 s (200 k-points, light settings) to 49 s (512 k-points) on 4 vCPUs (Intel Xeon), summing to 2.6 min.", "r²SCAN relaxation, 2 runs (11 atoms): 33 s (243 k-points, 7 steps) and 88 s (512 k-points, 5 steps) on 4 vCPUs.", "r²SCAN single point with band energies (11 atoms, 288 k-points, bands at 372 k-points): 15 s on 16 vCPUs (AMD EPYC).", "r²SCAN single point with density of states (11 atoms, 135 k-points, 1,080-point k-mesh for the density of states): 19 s on 4 vCPUs (AMD EPYC 9R45).", "r²SCAN+SOC single point with density of states (11 atoms, 135 k-points, 1,080-point k-mesh for the density of states): 4 s on one H100 GPU.", "Together these used 25 vCPU-minutes and 4 s of an H100."]}}